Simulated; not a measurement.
{"formula": "ZnRh2Se4", "space_group": "Fd-3m", "property": "point defect", "of": {"defect": "Se vacancy"}, "method": {"name": "r²SCAN supercell at one k-point, searched from several starting structures in PBEsol, corrected for its size, and set against HSE06's band edges", "program": "VASP 6.6.1, with our DFT code for the band edges and the permittivity, and pydefect 0.10.1 for the correction", "known_error": "Seven anion vacancies' levels were 0.6 eV from measured ones on average; formation energies were 0.5 eV off for Schottky and Frenkel pairs, nearly all in halides, and a like calculation of neutral oxygen vacancies was 0.8 eV off."}, "caution": "Some of these results are doubtful; see the notes after them.", "structure": {"origin_choice": 2, "cell": {"a": 10.454}, "sites": [["Zn", "8a", 0.125, 0.125, 0.125], ["Rh", "16d", 0.5, 0.5, 0.5], ["Se", "32e", 0.2623, 0.2623, 0.2623]], "relaxed_in": "r²SCAN", "starting_structure": "a calculated one, made by putting other elements into a structure from the Materials Project or the Crystallography Open Database and relaxing it with the learned potential PET-OMat"}, "values": {"host_band_gap_eV": 1.33, "stable_charges": [2, 1, 0, -1], "transition_levels": [{"charges": "+2/+1", "above_valence_band_eV": 0.24, "below_conduction_band_eV": 1.09}, {"charges": "+1/0", "above_valence_band_eV": 0.54, "below_conduction_band_eV": 0.79}, {"charges": "0/-1", "above_valence_band_eV": 1.07, "below_conduction_band_eV": 0.26}], "formation_energy_with_fermi_level_at_valence_band_top_eV": {"+2": 1.16, "+1": 1.4, "0": 1.95, "-1": 3.02, "-2": 4.41, "-3": 6.15}, "formation_energy_with_fermi_level_in_mid_gap_eV": 1.95, "growth_for_these_energies": {"favours_the_defect": "most", "chemical_potentials_from_elements_at_0_K_eV": {"Se": -0.76}, "in_equilibrium_with": ["solid Rh₂Se₃ from the Materials Project", "solid Rh₃Se₄ (structure by analogy)"]}, "opposite_growth": {"chemical_potentials_from_elements_at_0_K_eV": {"Se": -0.54}, "in_equilibrium_with": ["solid Rh₂Se₃ from the Materials Project", "solid RhSe₂ from the Materials Project"], "adds_to_formation_energy_eV": 0.22}, "unpaired_electrons": {"+2": 0, "+1": 1, "0": 0, "-1": 1}, "capture_of_a_carrier": {"charge_before": 1, "captures": "electron", "zero_phonon_line_eV": 0.79, "relaxation_energy_eV": 0.13, "mean_phonon_energy_meV": null, "huang_rhys_factor": null, "classical_barrier_to_nonradiative_capture_eV": null, "emission_peak_if_radiative_eV": 0.66, "emission_width_at_300_K_eV": 0.2}}, "ground_state": {"method": "r²SCAN", "program": "our DFT code", "energy_above_hull_meV_per_atom": 5, "magnetic_order": "none"}, "notes_on_the_results": {"notes": ["Charges from +2 to −4 were calculated, in a supercell of 56 atoms whose images lie 10.5 Å apart. There, at one mean-value k-point, away from Γ, VASP relaxed 19 defect structures with PBEsol, and then, with r²SCAN, the best at each charge that the defect held. A relaxation stops, often at its first step in the second functional, once it is predicted to gain under 4 meV more in the first or 8 meV in the second, and that gain is counted. One that runs out of steps may have up to 50 meV left. The size correction (after Kumagai and Oba) uses a static permittivity of 15.4.", "Aligned by the mean electrostatic potential, HSE06's valence-band top lies 0.40 eV below r²SCAN's, and its conduction-band bottom 0.28 eV above r²SCAN's, whose gap is 0.65 eV with the supercell's settings. Unless it is said below, a deep level stays put while those edges move, so its depth changes by that edge's shift.", "At a charge of +2, its nearest Zn (at first 2.49 Å away) moves about 0.65 Å outwards, and its 3 nearest Rh (at first 2.49 Å away) move by under 0.05 Å on average. At a charge of +1, with one unpaired electron and 53% of the atoms' spin on three Rh, its nearest Zn (at first 2.49 Å away) moves about 0.6 Å outwards, and its 3 nearest Rh (at first 2.49 Å away) move about 0.05 Å inwards. At a charge of 0, one Zn atom nearby moves 2.1 Å, into the empty site, and then has 3 Rh at 2.62 to 2.64 Å. At a charge of −1, with one unpaired electron and 37% of the atoms' spin on one Rh, one Zn atom nearby moves 2.1 Å, into the empty site, and then has 3 Rh at 2.54 to 2.62 Å.", "These energies put the crystal 5 meV per atom above its competing phases of other formulas, which is within the functional's error, so it is taken as level with them, which narrows the chemical potentials' range or fixes them.", "At a charge of +1 the defect can capture an electron from the conduction-band bottom, which frees 0.79 eV. The atoms then rearrange, by 21.3 amu^½ Å in mass-weighted distance, and give 0.13 eV to phonons, so the emission peaks at 0.66 eV. An atom moves by 1.5 Å or more, so that distance is too long if a like site lies nearer. By the forces that set off that motion, the phonons' mean energy is 13 meV, and so the Huang–Rhys factor is 10. That makes the band 0.10 eV wide at half its height in the cold, and 0.20 eV at 300 K. The two states' parabolas cross 0.82 eV up, which is the classical barrier to capture without light. Any error in HSE06's gap passes into these energies. One pair of parabolas doesn't describe so long a move, so the phonons' energy, the Huang–Rhys factor and the barrier can't be trusted. In our tests in GaN, this method's emission peaks were 0.15 to 0.9 eV too low.", "That near the valence-band top, and at so high a charge, (+2/+1) may not lie in the gap at all, given the error of the correction for the cell's size.", "With the Fermi level at the valence-band top, the formation energy is 8.58 eV at a charge of −4. By these runs that charge is never stable, and in a larger cell the defect may not keep it.", "At a charge of −2 and −3, where it isn't stable, the last carriers may be the band's own, which only so small a cell holds near the defect. The level (+2/+1) lies inside r²SCAN's own valence band, and would leave the gap if it moved with that edge to HSE06's. The level (0/−1) lies inside r²SCAN's own conduction band, and would leave the gap if it moved with that edge to HSE06's. At a charge of 0 and −1 it has in effect become Zn on Se's site beside a vacancy of Zn. No barrier to that change was calculated, so a plain vacancy may persist, with other levels. Only the nearest neighbours are listed, so longer bonds may be left out.", "The remaining notes are on the crystal's structure and ground state.", "At its size, the gap in r²SCAN is typically 20 to 40% too narrow, by our tests, and can be under half the real one."]}, "run_times": {"this_property": ["Our DFT code, r²SCAN single point (14 atoms, 3×3×3 k-mesh): 6 s on 4 vCPUs (AMD EPYC).", "Our DFT code, HSE06 single point with band energies (14 atoms, 4×4×4 k-mesh, bands at 3 k-points): 89 s on 16 vCPUs (AMD EPYC).", "Our DFT code, r²SCAN single point with band energies (14 atoms, 4×4×4 k-mesh, bands at 4 k-points): 9 s on 4 vCPUs (Intel Xeon).", "Our DFT code, r²SCAN DFPT Γ-point phonons, permittivity and Born charges with their ground state (14 atoms, 5×5×5 k-mesh, further k-points of its own for the field's response): 72 s on 16 vCPUs (AMD EPYC).", "pydefect, finite-size charge corrections, 23 runs: 1 to 3 s each on 4 vCPUs (AMD EPYC), summing to 53 s.", "Its runs, timed or not, include those on the perfect crystal, and any on an element, but not those behind its hull of competing phases."]}}